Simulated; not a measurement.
{"formula": "Sc6CrS8", "space_group": "I4/mmm", "property": "electric field gradients and quadrupole couplings", "method": {"name": "r²SCAN", "program": "dft", "known_error": "In our tests on 74 crystals, none a known magnet or with a U, 83 quadrupole couplings lay typically 10% from the measured ones, but small ones can be far off, and in four salts with nearly degenerate d orbitals Fe's Mössbauer splittings were mostly 1.6 to 3 times too large."}, "notes": ["The gradients are for atoms at rest. Vzz is the tensor's principal value of largest size. A coupling is the size of eQVzz/h, for the isotope's tabulated quadrupole moment Q (Stone, IAEA, INDC(NDS)-0833, 2021). A site's number counts its element's sites in the structure's order.", "The gradients are those of the magnetic state, whose order, uneven filling of the orbitals or slight distortion can give a site a gradient or an asymmetry that the structure's symmetry forbids. Where it makes a site's atoms differ, the largest is given. An NQR line leaves out the hyperfine field of that order, which would split it.", "The remaining notes are on the crystal's structure and ground state.", "Without a U, r²SCAN can turn an insulating sulfide or selenide with moments into a metal, as r²SCAN did GaV₄S₈ in our tests, though most such metals had no gap in HSE06 either.", "r²SCAN can give a metal moments that are too large, or that the real one lacks, and can choose the wrong order.", "r²SCAN puts the magnetic metals Cr, Fe and Co too low in energy beside many of their compounds, so this crystal's energy above the hull may be too high."], "caution": "Some of these results are doubtful; see the notes after them.", "structure": {"cell": {"a": 7.304, "c": 10.435}, "sites": [["Sc", "4c", 0, 0.5, 0], ["Sc", "8f", 0.25, 0.25, 0.25], ["Cr", "2a", 0, 0, 0], ["S", "4d", 0, 0.5, 0.25], ["S", "4e", 0, 0, 0.2592], ["S", "8h", 0.2401, 0.2401, 0]], "relaxed_in": "r²SCAN", "starting_structure": "a calculated one from the Alexandria database"}, "values": {"sites": {"Sc1": {"Vzz_1e21_V_per_m2": -0.37, "asymmetry": 0.77, "Vzz_axis": "at right angles to c", "isotope": "45Sc", "quadrupole_coupling_size_MHz": 1.98, "highest_NQR_line_MHz": 0.398}, "Sc2": {"Vzz_1e21_V_per_m2": 0.68, "asymmetry": 0.29, "Vzz_axis": "towards a neighbouring S", "isotope": "45Sc", "quadrupole_coupling_size_MHz": 3.64, "highest_NQR_line_MHz": 0.773}, "Cr": {"Vzz_1e21_V_per_m2": -6.08, "asymmetry": 0.0, "isotope": "53Cr", "quadrupole_coupling_size_MHz": 22.0, "highest_NQR_line_MHz": 11.0}, "S1": {"Vzz_1e21_V_per_m2": 0.42, "asymmetry": 0.0, "isotope": "33S", "quadrupole_coupling_size_MHz": 0.713, "highest_NQR_line_MHz": 0.356}, "S2": {"Vzz_1e21_V_per_m2": -1.16, "asymmetry": 0.0, "isotope": "33S", "quadrupole_coupling_size_MHz": 1.94, "highest_NQR_line_MHz": 0.971}, "S3": {"Vzz_1e21_V_per_m2": -0.52, "asymmetry": 0.81, "isotope": "33S", "quadrupole_coupling_size_MHz": 0.88, "highest_NQR_line_MHz": 0.485}}}, "ground_state": {"method": "r²SCAN", "program": "dft", "energy_above_hull_meV_per_atom": 68, "magnetic_order": "ferromagnetic", "kind_of_order_is_decided_in_this_method": false}, "notes_on_the_results": {"notes": ["At Cr, S1, S2 and S3, a coarser mesh of k-points may change the gradient by up to a quarter, or by 0.04 × 10²¹ V/m² where it is small.", "Where the asymmetry is near 1, Vzz's sign and axis say little.", "The remaining notes are on the crystal's structure and ground state.", "The crystal's relaxation began in space group Fm-3m with 15 atoms in the primitive cell, and didn't keep that symmetry."]}, "run_times": {"this_property": ["r²SCAN single point with electric field gradients, 2 runs (15 atoms, spin-polarised): 22 s (7×7×7 k-mesh) and 46 s (9×9×9 k-mesh) on 16 vCPUs (AMD EPYC)."]}}